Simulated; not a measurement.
{"formula": "MgCrSi4O10", "space_group": "P4/ncc", "property": "electric field gradients and quadrupole couplings", "method": {"name": "r²SCAN+U (U = 1 eV on Cr)", "program": "dft", "known_error": "In our tests on 74 crystals, none a known magnet or with a U, 83 quadrupole couplings lay typically 10% from the measured ones, but small ones can be far off, and in four salts with nearly degenerate d orbitals Fe's Mössbauer splittings were mostly 1.6 to 3 times too large."}, "notes": ["The gradients are for atoms at rest. Vzz is the tensor's principal value of largest size. A coupling is the size of eQVzz/h, for the isotope's tabulated quadrupole moment Q (Stone, IAEA, INDC(NDS)-0833, 2021). A site's number counts its element's sites in the structure's order.", "The gradients are those of the magnetic state, whose order, uneven filling of the orbitals or slight distortion can give a site a gradient or an asymmetry that the structure's symmetry forbids. Where it makes a site's atoms differ, the largest is given. An NQR line leaves out the hyperfine field of that order, which would split it.", "The remaining notes are on the crystal's structure and ground state.", "In our tests on oxides, the gap in r²SCAN with a U missed measured ones by 0.5 eV on average, and was about as often too wide as too narrow.", "r²SCAN+U can choose the wrong magnetic order, or give one to a crystal that really has none."], "caution": "The crystal's structure or ground state is in some doubt; see the notes after the results.", "structure": {"origin_choice": 2, "cell": {"a": 7.235, "c": 14.729}, "sites": [["Mg", "4b", 0.75, 0.25, 0], ["Cr", "4c", 0.25, 0.25, 0.0693], ["Si", "16g", 0.0103, 0.5888, 0.1443], ["O", "8f", 0.5579, 0.4421, 0.25], ["O", "16g", 0.0002, 0.1909, 0.8757], ["O", "16g", 0.0178, 0.6648, 0.4253]], "relaxed_in": "r²SCAN+U (U = 1 eV on Cr)", "starting_structure": "a calculated one from the Materials Project"}, "values": {"sites": {"Mg": {"Vzz_1e21_V_per_m2": 0.67, "asymmetry": 0.0, "Vzz_axis": "along c", "isotope": "25Mg", "quadrupole_coupling_size_MHz": 3.23, "highest_NQR_line_MHz": 0.97}, "Cr": {"Vzz_1e21_V_per_m2": 4.51, "asymmetry": 0.0, "isotope": "53Cr", "quadrupole_coupling_size_MHz": 16.4, "highest_NQR_line_MHz": 8.18}, "Si": {"Vzz_1e21_V_per_m2": -2.77, "asymmetry": 0.3}, "O1": {"Vzz_1e21_V_per_m2": 9.67, "asymmetry": 0.12, "isotope": "17O", "quadrupole_coupling_size_MHz": 5.99, "highest_NQR_line_MHz": 1.79}, "O2": {"Vzz_1e21_V_per_m2": 8.84, "asymmetry": 0.24, "isotope": "17O", "quadrupole_coupling_size_MHz": 5.47, "highest_NQR_line_MHz": 1.62}, "O3": {"Vzz_1e21_V_per_m2": -5.67, "asymmetry": 0.66, "isotope": "17O", "quadrupole_coupling_size_MHz": 3.51, "highest_NQR_line_MHz": 0.983}}}, "ground_state": {"method": "r²SCAN+U", "program": "dft", "energy_above_hull_meV_per_atom": 55, "magnetic_order": "antiferromagnetic", "kind_of_order_is_decided_in_this_method": false}, "notes_on_the_results": {"notes": ["The remaining notes are on the crystal's structure and ground state.", "The lowest calculated mixture of competing phases rests on the fitted energy of Cr, with which that metal's compounds are usually off by 0.1 eV for each of its atoms, and seldom by over 0.3. Alloys and other metal-rich compounds of Cr are left out in r²SCAN+U, and one of them might lower the mixture.", "The magnetic order is undecided, since the lowest states are too close to rank with confidence.", "The gap depends on the order: in r²SCAN+U and on the same k-points, another state, with a net moment of 2.0 μB per formula unit, has a gap that is 0.12 eV narrower.", "The electrons with a U may settle in several states, and this is the lowest that a search found in this cell."]}, "run_times": {"this_property": ["r²SCAN+U single point with electric field gradients (64 atoms, 75 k-points, spin-polarised): 2.1 min on 16 vCPUs (Intel Xeon)."]}}